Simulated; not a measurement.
{"formula": "Co6Al5Si", "space_group": "Cmmm", "property": "phonon-limited electrical resistivity", "method": {"name": "An attempt at harmonic phonons and their coupling to the electrons by linear response in r²SCAN, without spin–orbit coupling, and then at the Boltzmann equation, whose result our own script scales to the converged plasma energy", "program": "dft", "known_error": "In our tests it gave 0.35 to 1.6 times the measured resistivities of 37 compounds, and typically 0.85 times."}, "notes": ["Spin fluctuations are left out, and if they are strong here they would add to the resistivity.", "The remaining notes are on the crystal's structure and ground state.", "r²SCAN can give a metal moments that are too large, or that the real one lacks, and can choose the wrong order."], "caution": "Some of these results are doubtful; see the notes after them.", "values": {"resistivity_300K_microohm_cm": null}, "structure": {"cell": {"a": 4.016, "b": 12.056, "c": 5.549}, "sites": [["Co", "4k", 0, 0, 0.2591], ["Co", "8n", 0, 0.3372, 0.2541], ["Al", "2b", 0.5, 0, 0], ["Al", "4i", 0, 0.1672, 0], ["Al", "4j", 0, 0.169, 0.5], ["Si", "2c", 0.5, 0, 0.5]], "relaxed_in": "r²SCAN", "starting_structure": "a calculated one from the Alexandria database"}, "ground_state": {"method": "r²SCAN", "program": "dft", "energy_above_hull_meV_per_atom": 0, "magnetic_order": "antiferromagnetic"}, "notes_on_the_results": {"notes": ["No value is given. The ground state has moments, which a run in PBEsol didn't keep, and this calculation is of the crystal without them.", "The run for the linear response has 3.1 times as many states at the Fermi level as the ground state's, so its coupling could be that of another state. Relaxed again, its volume is 1.2% smaller and its cell's proportions change by 2%. The run's numbers follow all the same. They may be far off.", "The DFT code relaxed the crystal again in r²SCAN, where its volume is 1.2% smaller and its cell's proportions change by 2%. Linear response gave its harmonic phonons and their coupling to the electrons, on a mesh that stands for a supercell 11 Å wide. The electrons' smearing of 0.4 eV, with which the phonons were calculated, can hide a weak charge-density wave. For the sums over the Fermi surface, the phonons and their coupling were interpolated onto a much denser mesh.", "By the Boltzmann equation, phonons give a perfect crystal 10.8 μΩ cm at 300 K, as the inverse of its mean conductivity. It is 10.7 along a, 10.1 along b and 11.5 along c.", "Carriers, in r²SCAN: a plasma energy of 3.75 eV, 0.70 states per eV per atom at the Fermi level, and a root mean square speed of 0.29 × 10⁶ m/s. The plasma energy is a root mean square over directions. It is 3.84 along a, 3.84 along b and 3.56 along c.", "Scattering: λ = 0.17, and λ_tr = 0.15 with each collision counted by how much it turns the current. Half of λ_tr comes from phonons under 28.2 meV. The lifetime, by Drude's formula, is 32.3 fs.", "In μΩ cm, the resistivity is 1207 λ_tr over the square of the plasma energy in eV, times 0.88 for how fully 300 K excites the phonons, and times 0.91 for the rest: the current favours the states that scatter least, and the bands change within kT of the Fermi level. With only the temperature and the phonons' excitation changed, as in Ziman's formula, it rises by 0.411% per K at 300 K, and falls to 0.92 μΩ cm at 77 K, where that formula errs high. Half of the resistivity at 77 K comes from phonons under 23.4 meV.", "The mean free path, weighted by the current, is 26.5 nm. A square wire 8 nm wide along a, the best of three directions at right angles, would have 32.0 μΩ cm, if its walls scatter every electron diffusely. Wires in other directions may differ: in our two tests on cubic metals, they gave up to 7% more in NiAl, and about twice as much in ReO₃.", "By Drude's formula, the resistivity is scaled from the plasma energy on the Fermi surface's mesh to the converged one. The mean free path isn't scaled, and its change with the mesh isn't given. With an eighth of the points on the mesh for the Fermi surface, the resistivity comes out 2% lower, and changes by up to 2% along single directions, and the wire's differs by under 1%. The full mesh's density of states is within 3% of the converged one. The phonons' own mesh wasn't refined. At q = (0, 1, 0), q = (0, 1, 0.5), q = (0.5, 0.5, 0) and q = (0.5, 0.5, 0.5) in the reciprocal axes of the cell that is given, where a distortion would double the primitive cell, the phonons are merely interpolated, so an instability there could be missed."]}, "run_times": {"this_property": ["r²SCAN single point, 2 runs (12 atoms): 15 s (72 k-points) and 46 s (648 k-points) on 4 vCPUs (Intel Xeon).", "r²SCAN relaxation (12 atoms, 270 k-points, 6 steps): 5 s on 16 vCPUs (AMD EPYC).", "r²SCAN DFPT electron–phonon coupling with its ground state, Boltzmann resistivity and Eliashberg equations (12 atoms, 270 k-points, 10-point q-mesh, 5,120-point fine k- and q-mesh): 65 min on 60 vCPUs (Intel Xeon).", "Together these used 65 vCPU-hours."]}}